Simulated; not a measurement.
{"series": "Monolayers of SnS's type, with Si and S above, X and S below", "what_changes": "the element X", "about": "These values are gathered from the members' own records, and the series may have further members that aren't given here. A pair of members is compared in the methods that have both. The methods disagree on it if two put it in opposite orders, each by more than any stated margin, and it's otherwise too close to tell if one is within that margin. Signs are counted likewise. A percentage is null where the mean size is within the margin. Agreement between methods doesn't show that they're right.", "quantities": [{"quantity": "the size of the polarisation along x, in pC/m", "methods_and_checks": ["Plane-wave PAW DFT in VASP, for free-standing layers with static nuclei, each in its method's own structure. Any values in HSE06 or the RPA are instead single points on the r²SCAN+rVV10 structures. Each layer's type of structure is assumed, and it may never have been made in that form. The layer has two puckered planes, in a rectangular cell of 4 atoms. Its polar shift is the metals' along x (armchair), against the chalcogens that they face across the layer. The barrier is the top of the path over the polar form, with that form's lattice held. A free lattice could instead turn its polar axis by way of the form with the shift along the diagonal, which lies far lower. Polarisations, energies and gaps weren't checked against measurements. r²SCAN+rVV10's polar displacements are 21% off those measured in bulk crystals."], "members": [{"member": "SiGeS₂ (Si and S above, Ge and S below)", "note": "In r²SCAN+rVV10, r²SCAN, PBEsol and LDA another form lies lower. Its own record lists a doubt.", "r²SCAN+rVV10": 604.0, "r²SCAN": 607.0, "PBEsol": 565.0, "LDA": 554.0, "HSE06": 603.0}, {"member": "SiS", "note": "In r²SCAN+rVV10, r²SCAN, PBEsol and LDA another form lies lower. Its own record lists a doubt.", "r²SCAN+rVV10": 647.0, "r²SCAN": 648.0, "PBEsol": 632.0, "LDA": 632.0, "HSE06": 646.0}, {"member": "SnSiS₂ (Si and S above, Sn and S below)", "note": "In r²SCAN+rVV10, r²SCAN, PBEsol and LDA another form lies lower. Its own record lists a doubt.", "r²SCAN+rVV10": 536.0, "r²SCAN": 546.0, "PBEsol": 468.0, "LDA": 438.0, "HSE06": 535.0}], "agreement": {"margin": 2.0, "all methods": {"on_each_member's_sign": {"agree": 3, "disagree": 0}, "on_each_pair's_order": {"agree": 3, "disagree": 0}}, "r²SCAN against r²SCAN+rVV10": {"on_each_member's_sign": {"agree": 3, "disagree": 0}, "on_each_pair's_order": {"agree": 3, "disagree": 0}, "mean_difference": 4.67, "mean_absolute_difference_as_percent_of_the_mean_size": 0.8, "mean_absolute_difference_in_changes_between_members_as_percent_of_their_mean_size": 8.1}, "PBEsol against r²SCAN+rVV10": {"on_each_member's_sign": {"agree": 3, "disagree": 0}, "on_each_pair's_order": {"agree": 3, "disagree": 0}, "mean_difference": -40.7, "mean_absolute_difference_as_percent_of_the_mean_size": 6.8, "mean_absolute_difference_in_changes_between_members_as_percent_of_their_mean_size": 47.7}, "LDA against r²SCAN+rVV10": {"on_each_member's_sign": {"agree": 3, "disagree": 0}, "on_each_pair's_order": {"agree": 3, "disagree": 0}, "mean_difference": -54.3, "mean_absolute_difference_as_percent_of_the_mean_size": 9.1, "mean_absolute_difference_in_changes_between_members_as_percent_of_their_mean_size": 74.8}, "HSE06 against r²SCAN+rVV10": {"on_each_member's_sign": {"agree": 3, "disagree": 0}, "on_each_pair's_order": {"agree": 3, "disagree": 0}, "mean_difference": -1.0, "mean_absolute_difference_as_percent_of_the_mean_size": 0.2, "mean_absolute_difference_in_changes_between_members_as_percent_of_their_mean_size": 0.0}}}, {"quantity": "the barrier to uniform reversal with the lattice held, in meV per cell", "methods_and_checks": ["Plane-wave PAW DFT in VASP, for free-standing layers with static nuclei, each in its method's own structure. Any values in HSE06 or the RPA are instead single points on the r²SCAN+rVV10 structures. Each layer's type of structure is assumed, and it may never have been made in that form. The layer has two puckered planes, in a rectangular cell of 4 atoms. Its polar shift is the metals' along x (armchair), against the chalcogens that they face across the layer. The barrier is the top of the path over the polar form, with that form's lattice held. A free lattice could instead turn its polar axis by way of the form with the shift along the diagonal, which lies far lower. Polarisations, energies and gaps weren't checked against measurements. r²SCAN+rVV10's polar displacements are 21% off those measured in bulk crystals."], "members": [{"member": "SiGeS₂ (Si and S above, Ge and S below)", "note": "In r²SCAN+rVV10, r²SCAN, PBEsol and LDA another form lies lower. Its own record lists a doubt.", "r²SCAN+rVV10": 914.32, "r²SCAN": 977.41, "PBEsol": 547.35, "LDA": 458.61, "HSE06": 924.4}, {"member": "SiS", "note": "In r²SCAN+rVV10, r²SCAN, PBEsol and LDA another form lies lower. Its own record lists a doubt.", "r²SCAN+rVV10": 945.27, "r²SCAN": 991.65, "PBEsol": 636.33, "LDA": 600.68, "HSE06": 980.44}, {"member": "SnSiS₂ (Si and S above, Sn and S below)", "note": "In r²SCAN+rVV10, r²SCAN, PBEsol and LDA another form lies lower. Its own record lists a doubt.", "r²SCAN+rVV10": 821.62, "r²SCAN": 912.08, "PBEsol": 416.12, "LDA": 306.1, "HSE06": 840.54}], "agreement": {"margin": 0.5, "all methods": {"on_each_member's_sign": {"agree": 3, "disagree": 0}, "on_each_pair's_order": {"agree": 3, "disagree": 0}}, "r²SCAN against r²SCAN+rVV10": {"on_each_member's_sign": {"agree": 3, "disagree": 0}, "on_each_pair's_order": {"agree": 3, "disagree": 0}, "mean_difference": 66.6, "mean_absolute_difference_as_percent_of_the_mean_size": 7.5, "mean_absolute_difference_in_changes_between_members_as_percent_of_their_mean_size": 35.6}, "PBEsol against r²SCAN+rVV10": {"on_each_member's_sign": {"agree": 3, "disagree": 0}, "on_each_pair's_order": {"agree": 3, "disagree": 0}, "mean_difference": -360.0, "mean_absolute_difference_as_percent_of_the_mean_size": 40.3, "mean_absolute_difference_in_changes_between_members_as_percent_of_their_mean_size": 78.1}, "LDA against r²SCAN+rVV10": {"on_each_member's_sign": {"agree": 3, "disagree": 0}, "on_each_pair's_order": {"agree": 3, "disagree": 0}, "mean_difference": -439.0, "mean_absolute_difference_as_percent_of_the_mean_size": 49.1, "mean_absolute_difference_in_changes_between_members_as_percent_of_their_mean_size": 138.2}, "HSE06 against r²SCAN+rVV10": {"on_each_member's_sign": {"agree": 3, "disagree": 0}, "on_each_pair's_order": {"agree": 3, "disagree": 0}, "mean_difference": 21.4, "mean_absolute_difference_as_percent_of_the_mean_size": 2.4, "mean_absolute_difference_in_changes_between_members_as_percent_of_their_mean_size": 20.3}}}, {"quantity": "the energy with no polar shift over the polar form's, on that form's lattice, in meV per cell", "methods_and_checks": ["Plane-wave PAW DFT in VASP, for free-standing layers with static nuclei, each in its method's own structure. Any values in HSE06 or the RPA are instead single points on the r²SCAN+rVV10 structures. Each layer's type of structure is assumed, and it may never have been made in that form. The layer has two puckered planes, in a rectangular cell of 4 atoms. Its polar shift is the metals' along x (armchair), against the chalcogens that they face across the layer. The barrier is the top of the path over the polar form, with that form's lattice held. A free lattice could instead turn its polar axis by way of the form with the shift along the diagonal, which lies far lower. Polarisations, energies and gaps weren't checked against measurements. r²SCAN+rVV10's polar displacements are 21% off those measured in bulk crystals."], "members": [{"member": "SiGeS₂ (Si and S above, Ge and S below)", "note": "In r²SCAN+rVV10, r²SCAN, PBEsol and LDA another form lies lower. Its own record lists a doubt.", "r²SCAN+rVV10": 1240.4, "r²SCAN": 1359.56, "PBEsol": 634.35, "LDA": 507.06, "HSE06": 1229.66}, {"member": "SiS", "note": "In r²SCAN+rVV10, r²SCAN, PBEsol and LDA another form lies lower. Its own record lists a doubt.", "r²SCAN+rVV10": 1507.11, "r²SCAN": 1608.24, "PBEsol": 950.37, "LDA": 855.65, "HSE06": 1516.39}, {"member": "SnSiS₂ (Si and S above, Sn and S below)", "note": "In r²SCAN+rVV10, r²SCAN, PBEsol and LDA another form lies lower. Its own record lists a doubt.", "r²SCAN+rVV10": 980.66, "r²SCAN": 1129.2, "PBEsol": 453.9, "LDA": 336.8, "HSE06": 998.85}], "agreement": {"margin": 0.5, "all methods": {"on_each_member's_sign": {"agree": 3, "disagree": 0}, "on_each_pair's_order": {"agree": 3, "disagree": 0}}, "r²SCAN against r²SCAN+rVV10": {"on_each_member's_sign": {"agree": 3, "disagree": 0}, "on_each_pair's_order": {"agree": 3, "disagree": 0}, "mean_difference": 123.0, "mean_absolute_difference_as_percent_of_the_mean_size": 9.9, "mean_absolute_difference_in_changes_between_members_as_percent_of_their_mean_size": 9.0}, "PBEsol against r²SCAN+rVV10": {"on_each_member's_sign": {"agree": 3, "disagree": 0}, "on_each_pair's_order": {"agree": 3, "disagree": 0}, "mean_difference": -563.0, "mean_absolute_difference_as_percent_of_the_mean_size": 45.3, "mean_absolute_difference_in_changes_between_members_as_percent_of_their_mean_size": 15.1}, "LDA against r²SCAN+rVV10": {"on_each_member's_sign": {"agree": 3, "disagree": 0}, "on_each_pair's_order": {"agree": 3, "disagree": 0}, "mean_difference": -676.0, "mean_absolute_difference_as_percent_of_the_mean_size": 54.4, "mean_absolute_difference_in_changes_between_members_as_percent_of_their_mean_size": 17.0}, "HSE06 against r²SCAN+rVV10": {"on_each_member's_sign": {"agree": 3, "disagree": 0}, "on_each_pair's_order": {"agree": 3, "disagree": 0}, "mean_difference": 5.58, "mean_absolute_difference_as_percent_of_the_mean_size": 1.0, "mean_absolute_difference_in_changes_between_members_as_percent_of_their_mean_size": 5.5}}}, {"quantity": "the polar shift along x, in Å", "methods_and_checks": ["Plane-wave PAW DFT in VASP, for free-standing layers with static nuclei, each in its method's own structure. Any values in HSE06 or the RPA are instead single points on the r²SCAN+rVV10 structures. Each layer's type of structure is assumed, and it may never have been made in that form. The layer has two puckered planes, in a rectangular cell of 4 atoms. Its polar shift is the metals' along x (armchair), against the chalcogens that they face across the layer. The barrier is the top of the path over the polar form, with that form's lattice held. A free lattice could instead turn its polar axis by way of the form with the shift along the diagonal, which lies far lower. Polarisations, energies and gaps weren't checked against measurements. r²SCAN+rVV10's polar displacements are 21% off those measured in bulk crystals."], "members": [{"member": "SiGeS₂ (Si and S above, Ge and S below)", "note": "In r²SCAN+rVV10, r²SCAN, PBEsol and LDA another form lies lower. Its own record lists a doubt.", "r²SCAN+rVV10": 0.781, "r²SCAN": 0.823, "PBEsol": 0.616, "LDA": 0.56}, {"member": "SiS", "note": "In r²SCAN+rVV10, r²SCAN, PBEsol and LDA another form lies lower. Its own record lists a doubt.", "r²SCAN+rVV10": 0.844, "r²SCAN": 0.881, "PBEsol": 0.716, "LDA": 0.678}, {"member": "SnSiS₂ (Si and S above, Sn and S below)", "note": "In r²SCAN+rVV10, r²SCAN, PBEsol and LDA another form lies lower. Its own record lists a doubt.", "r²SCAN+rVV10": 0.719, "r²SCAN": 0.776, "PBEsol": 0.533, "LDA": 0.471}], "agreement": {"margin": 0.01, "all methods": {"on_each_member's_sign": {"agree": 3, "disagree": 0}, "on_each_pair's_order": {"agree": 3, "disagree": 0}}, "r²SCAN against r²SCAN+rVV10": {"on_each_member's_sign": {"agree": 3, "disagree": 0}, "on_each_pair's_order": {"agree": 3, "disagree": 0}, "mean_difference": 0.0453, "mean_absolute_difference_as_percent_of_the_mean_size": 5.8, "mean_absolute_difference_in_changes_between_members_as_percent_of_their_mean_size": 16.0}, "PBEsol against r²SCAN+rVV10": {"on_each_member's_sign": {"agree": 3, "disagree": 0}, "on_each_pair's_order": {"agree": 3, "disagree": 0}, "mean_difference": -0.16, "mean_absolute_difference_as_percent_of_the_mean_size": 20.4, "mean_absolute_difference_in_changes_between_members_as_percent_of_their_mean_size": 46.4}, "LDA against r²SCAN+rVV10": {"on_each_member's_sign": {"agree": 3, "disagree": 0}, "on_each_pair's_order": {"agree": 3, "disagree": 0}, "mean_difference": -0.212, "mean_absolute_difference_as_percent_of_the_mean_size": 27.1, "mean_absolute_difference_in_changes_between_members_as_percent_of_their_mean_size": 65.6}}}, {"quantity": "the gap, in eV", "methods_and_checks": ["Plane-wave PAW DFT in VASP, for free-standing layers with static nuclei, each in its method's own structure. Any values in HSE06 or the RPA are instead single points on the r²SCAN+rVV10 structures. Each layer's type of structure is assumed, and it may never have been made in that form. The layer has two puckered planes, in a rectangular cell of 4 atoms. Its polar shift is the metals' along x (armchair), against the chalcogens that they face across the layer. The barrier is the top of the path over the polar form, with that form's lattice held. A free lattice could instead turn its polar axis by way of the form with the shift along the diagonal, which lies far lower. Polarisations, energies and gaps weren't checked against measurements. r²SCAN+rVV10's polar displacements are 21% off those measured in bulk crystals."], "members": [{"member": "SiGeS₂ (Si and S above, Ge and S below)", "note": "In r²SCAN+rVV10, r²SCAN, PBEsol and LDA another form lies lower. Its own record lists a doubt.", "r²SCAN+rVV10": 1.716, "r²SCAN": 1.772, "PBEsol": 1.171, "PBEsol with spin–orbit coupling": 1.152, "LDA": 0.97, "HSE06": 2.172}, {"member": "SiS", "note": "In r²SCAN+rVV10, r²SCAN, PBEsol and LDA another form lies lower. Its own record lists a doubt.", "r²SCAN+rVV10": 1.598, "r²SCAN": 1.639, "PBEsol": 1.172, "PBEsol with spin–orbit coupling": 1.166, "LDA": 1.083, "HSE06": 2.093}, {"member": "SnSiS₂ (Si and S above, Sn and S below)", "note": "In r²SCAN+rVV10, r²SCAN, PBEsol and LDA another form lies lower. Its own record lists a doubt.", "r²SCAN+rVV10": 1.182, "r²SCAN": 1.223, "PBEsol": 0.736, "PBEsol with spin–orbit coupling": 0.724, "LDA": 0.736, "HSE06": 1.549}], "agreement": {"margin": 0.02, "all methods": {"on_each_member's_sign": {"agree": 3, "disagree": 0}, "on_each_pair's_order": {"agree": 2, "disagree": 1}}, "r²SCAN against r²SCAN+rVV10": {"on_each_member's_sign": {"agree": 3, "disagree": 0}, "on_each_pair's_order": {"agree": 3, "disagree": 0}, "mean_difference": 0.046, "mean_absolute_difference_as_percent_of_the_mean_size": 3.1, "mean_absolute_difference_in_changes_between_members_as_percent_of_their_mean_size": 2.8}, "PBEsol against r²SCAN+rVV10": {"on_each_member's_sign": {"agree": 3, "disagree": 0}, "on_each_pair's_order": {"agree": 2, "disagree": 0, "too_close_to_tell": 1}, "mean_difference": -0.472, "mean_absolute_difference_as_percent_of_the_mean_size": 31.5, "mean_absolute_difference_in_changes_between_members_as_percent_of_their_mean_size": 22.3}, "PBEsol with spin–orbit coupling against r²SCAN+rVV10": {"on_each_member's_sign": {"agree": 3, "disagree": 0}, "on_each_pair's_order": {"agree": 2, "disagree": 0, "too_close_to_tell": 1}, "mean_difference": -0.485, "mean_absolute_difference_as_percent_of_the_mean_size": 32.3, "mean_absolute_difference_in_changes_between_members_as_percent_of_their_mean_size": 24.7}, "LDA against r²SCAN+rVV10": {"on_each_member's_sign": {"agree": 3, "disagree": 0}, "on_each_pair's_order": {"agree": 2, "disagree": 1}, "mean_difference": -0.569, "mean_absolute_difference_as_percent_of_the_mean_size": 38.0, "mean_absolute_difference_in_changes_between_members_as_percent_of_their_mean_size": 56.2}, "HSE06 against r²SCAN+rVV10": {"on_each_member's_sign": {"agree": 3, "disagree": 0}, "on_each_pair's_order": {"agree": 3, "disagree": 0}, "mean_difference": 0.439, "mean_absolute_difference_as_percent_of_the_mean_size": 29.3, "mean_absolute_difference_in_changes_between_members_as_percent_of_their_mean_size": 24.0}}}]}